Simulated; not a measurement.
{"material": "amorphous Lu₀.₉Ga₀.₁O₁.₅ on GaN", "family": "amorphous insulators on GaN and silicon carbide", "design": {"channel": "GaN", "host": "Lu", "guest": "Ga", "share": 0.1, "nitrogen": 0}, "what": "one periodic stack of amorphous Lu₀.₉Ga₀.₁O₁.₅ and GaN(0001), with two interfaces", "formula": "Ga124Lu38H18N120O72", "method": "Quenched from the melt with the learned potential PET-MAD, and partly relaxed in r²SCAN with the channel's inner planes held. The barriers use this stack's line-up, HSE06 edges for the channel, and dielectric-dependent PBE0 edges for the vibrating glass. The channel is two mirrored halves, whose backs are capped with hydrogen and face each other across a gap.", "check_against_measurements": {"summary": "Barriers for holes were compared with 18 photoemission values from three groups, mostly of simple oxides on GaN. A change of insulator within one group's values was 0.63 eV off, against 1.03 eV for predicting no change, but among the metal oxides alone it was hardly better than predicting no change. Barriers for electrons failed the same check (1.6 eV off, no better than no change), and oxynitrides, the interface's own dipole and the other properties are unchecked.", "properties": {"barrier for holes": {"bar": "missed, with an error in a change of 0.63 eV, where 0.5 was allowed and predicting no change gives 1.03", "least_change_taken_as_resolved": "0.65 eV"}}, "failed": {"barrier for electrons": "an error in a change of 1.63 eV, against a bar of 0.50 and 1.60 for predicting no change"}}, "known_limit": "Against 12 measured cases on GaN and SiC, ten of this method's conduction edges were within about 0.8 eV, as often high as low. MgO's was about 3 eV too low, and that of an oxide of Al and Ti 1.5 eV too high. So a change in the barrier for electrons between insulators was no better than predicting none.", "caveats": ["By our own rule, a cell is partly crystallised if its cations' strongest Bragg peak is over half a perfect crystal's. Glassy ones have 0.15 to 0.4 of it, and some lie between.", "The hybrid's gaps of these glasses can miss those of real films by about 2 eV either way. Silica's is 9.9 eV against a measured 8.9 (Afanas'ev and Stesmans, 2000), and MgO's barriers on GaN are 2.3 eV for holes and 0.1 for electrons, against a measured 1.2 and 2.8 (Supardan and colleagues, 2019)."], "quench_ps": 13.8, "partly_crystallised": false, "strongest_bragg_peak_of_the_cations": 0.23, "barriers_ev": {"electrons": 0.923, "holes": 1.378}, "r2scan_gap_at_one_k_point_ev": 2.317, "largest_force_left_ev_angstrom": 0.487, "structure_from_learned_potential": {"lattice_angstrom": [[9.567, 5.524, 0.0], [-9.567, 5.524, 0.0], [0.0, 0.0, 45.13]], "sites_fractional": [["Ga", 0.9989, 0.5111, 0.6225], ["Ga", 0.1668, 0.8423, 0.6191], ["Ga", 0.0028, 0.0067, 0.6215], ["Ga", 0.1673, 0.3369, 0.6195], ["Ga", 0.3247, 0.6679, 0.6183], ["Ga", 0.3348, 0.1736, 0.6213], ["Ga", 0.4969, 0.5133, 0.6231], ["Ga", 0.6702, 0.8385, 0.6209], ["Ga", 0.5029, 0.9994, 0.6225], ["Ga", 0.6631, 0.343, 0.6239], ["Ga", 0.8365, 0.6768, 0.6212], ["Ga", 0.833, 0.1809, 0.622], ["N", 0.1609, 0.6728, 0.6059], ["N", 0.3399, 0.0083, 0.6075], ["N", 0.1679, 0.1704, 0.6067], ["N", 0.3311, 0.5036, 0.6061], ["N", 0.5, 0.8334, 0.6071], ["N", 0.4987, 0.344, 0.6088], ["N", 0.6683, 0.6725, 0.6071], ["N", 0.8353, 0.0112, 0.6085], ["N", 0.6632, 0.174, 0.6088], ["N", 0.8315, 0.5053, 0.608], ["N", 0.9992, 0.8417, 0.6062], ["N", 0.0013, 0.3436, 0.608], ["Ga", 0.1651, 0.6667, 0.5632], ["Ga", 0.3349, 0.0014, 0.5642], ["Ga", 0.1669, 0.1666, 0.5637], ["Ga", 0.3339, 0.5001, 0.5634], ["Ga", 0.5005, 0.8337, 0.5639], ["Ga", 0.5003, 0.3352, 0.5649], ["Ga", 0.6667, 0.667, 0.5641], ["Ga", 0.8339, 0.0016, 0.5646], ["Ga", 0.6658, 0.1678, 0.5649], ["Ga", 0.833, 0.5003, 0.5646], ["Ga", 0.9993, 0.8341, 0.5635], ["Ga", 0.0, 0.3349, 0.5643], ["N", 0.0, 0.5, 0.55], ["N", 0.1667, 0.8333, 0.55], ["N", 0.0, 0.0, 0.55], ["N", 0.1667, 0.3333, 0.55], ["N", 0.3333, 0.6667, 0.55], ["N", 0.3333, 0.1667, 0.55], ["N", 0.5, 0.5, 0.55], ["N", 0.6667, 0.8333, 0.55], ["N", 0.5, 0.0, 0.55], ["N", 0.6667, 0.3333, 0.55], ["N", 0.8333, 0.6667, 0.55], ["N", 0.8333, 0.1667, 0.55], ["Ga", 0.0, 0.5, 0.5066], ["Ga", 0.1667, 0.8333, 0.5066], ["Ga", 0.0, 0.0, 0.5066], ["Ga", 0.1667, 0.3333, 0.5066], ["Ga", 0.3333, 0.6667, 0.5066], ["Ga", 0.3333, 0.1667, 0.5066], ["Ga", 0.5, 0.5, 0.5066], ["Ga", 0.6667, 0.8333, 0.5066], ["Ga", 0.5, 0.0, 0.5066], ["Ga", 0.6667, 0.3333, 0.5066], ["Ga", 0.8333, 0.6667, 0.5066], ["Ga", 0.8333, 0.1667, 0.5066], ["N", 0.1667, 0.6667, 0.4924], ["N", 0.3333, 1.0, 0.4924], ["N", 0.1667, 0.1667, 0.4924], ["N", 0.3333, 0.5, 0.4924], ["N", 0.5, 0.8333, 0.4924], ["N", 0.5, 0.3333, 0.4924], ["N", 0.6667, 0.6667, 0.4924], ["N", 0.8333, 1.0, 0.4924], ["N", 0.6667, 0.1667, 0.4924], ["N", 0.8333, 0.5, 0.4924], ["N", 0.0, 0.8333, 0.4924], ["N", 1.0, 0.3333, 0.4924], ["Ga", 0.1667, 0.6667, 0.4491], ["Ga", 0.3333, 1.0, 0.4491], ["Ga", 0.1667, 0.1667, 0.4491], ["Ga", 0.3333, 0.5, 0.4491], ["Ga", 0.5, 0.8333, 0.4491], ["Ga", 0.5, 0.3333, 0.4491], ["Ga", 0.6667, 0.6667, 0.4491], ["Ga", 0.8333, 1.0, 0.4491], ["Ga", 0.6667, 0.1667, 0.4491], ["Ga", 0.8333, 0.5, 0.4491], ["Ga", 0.0, 0.8333, 0.4491], ["Ga", 1.0, 0.3333, 0.4491], ["N", 0.0, 0.5, 0.4349], ["N", 0.1667, 0.8333, 0.4349], ["N", 0.0, 0.0, 0.4349], ["N", 0.1667, 0.3333, 0.4349], ["N", 0.3333, 0.6667, 0.4349], ["N", 0.3333, 0.1667, 0.4349], ["N", 0.5, 0.5, 0.4349], ["N", 0.6667, 0.8333, 0.4349], ["N", 0.5, 0.0, 0.4349], ["N", 0.6667, 0.3333, 0.4349], ["N", 0.8333, 0.6667, 0.4349], ["N", 0.8333, 0.1667, 0.4349], ["Ga", 0.0, 0.5, 0.3915], ["Ga", 0.1667, 0.8333, 0.3915], ["Ga", 0.0, 0.0, 0.3915], ["Ga", 0.1667, 0.3333, 0.3915], ["Ga", 0.3333, 0.6667, 0.3915], ["Ga", 0.3333, 0.1667, 0.3915], ["Ga", 0.5, 0.5, 0.3915], ["Ga", 0.6667, 0.8333, 0.3915], ["Ga", 0.5, 0.0, 0.3915], ["Ga", 0.6667, 0.3333, 0.3915], ["Ga", 0.8333, 0.6667, 0.3915], ["Ga", 0.8333, 0.1667, 0.3915], ["N", 0.1667, 0.6667, 0.3773], ["N", 0.3333, 1.0, 0.3773], ["N", 0.1667, 0.1667, 0.3773], ["N", 0.3333, 0.5, 0.3773], ["N", 0.5, 0.8333, 0.3773], ["N", 0.5, 0.3333, 0.3773], ["N", 0.6667, 0.6667, 0.3773], ["N", 0.8333, 1.0, 0.3773], ["N", 0.6667, 0.1667, 0.3773], ["N", 0.8333, 0.5, 0.3773], ["N", 0.0, 0.8333, 0.3773], ["N", 1.0, 0.3333, 0.3773], ["H", 0.3333, 1.0, 0.3547], ["H", 0.1667, 0.1667, 0.3547], ["H", 0.3333, 0.5, 0.3547], ["H", 0.5, 0.8333, 0.3547], ["H", 0.6667, 0.6667, 0.3547], ["H", 0.6667, 0.1667, 0.3547], ["H", 0.8333, 0.5, 0.3547], ["H", 0.0, 0.8333, 0.3547], ["H", 1.0, 0.3333, 0.3547], ["Ga", 0.9911, 0.4868, 0.0012], ["Ga", 0.1692, 0.8356, 0.9993], ["Ga", 0.9993, 0.9953, 0.9962], ["Ga", 0.1624, 0.3253, 0.0009], ["Ga", 0.3235, 0.6575, 0.9987], ["Ga", 0.3312, 0.1587, 0.0011], ["Ga", 0.4977, 0.4977, 0.0008], ["Ga", 0.6588, 0.8222, 0.9997], ["Ga", 0.5056, 0.9922, 0.0016], ["Ga", 0.6602, 0.3295, 0.9994], ["Ga", 0.8328, 0.6624, 0.0018], ["Ga", 0.8299, 0.1627, 0.0018], ["N", 0.1588, 0.6621, 0.0129], ["N", 0.3362, 0.9949, 0.0144], ["N", 0.1623, 0.1573, 0.0138], ["N", 0.3293, 0.4946, 0.0142], ["N", 0.4934, 0.8198, 0.0148], ["N", 0.4947, 0.3294, 0.0143], ["N", 0.665, 0.6612, 0.0147], ["N", 0.8302, 0.9917, 0.0125], ["N", 0.6649, 0.166, 0.015], ["N", 0.8282, 0.4928, 0.015], ["N", 0.0013, 0.8335, 0.0133], ["N", 0.9981, 0.3266, 0.0155], ["Ga", 0.166, 0.6665, 0.0569], ["Ga", 0.3337, 0.9992, 0.0577], ["Ga", 0.1655, 0.1649, 0.0572], ["Ga", 0.333, 0.4998, 0.0574], ["Ga", 0.4991, 0.831, 0.0577], ["Ga", 0.4998, 0.3331, 0.0576], ["Ga", 0.6663, 0.6661, 0.0578], ["Ga", 0.8336, 0.9984, 0.0567], ["Ga", 0.6665, 0.1673, 0.0579], ["Ga", 0.8325, 0.4987, 0.0579], ["Ga", 0.0009, 0.8345, 0.057], ["Ga", 0.0001, 0.3327, 0.0582], ["N", 0.0, 0.5, 0.0717], ["N", 0.1667, 0.8333, 0.0717], ["N", 0.0, 0.0, 0.0717], ["N", 0.1667, 0.3333, 0.0717], ["N", 0.3333, 0.6667, 0.0717], ["N", 0.3333, 0.1667, 0.0717], ["N", 0.5, 0.5, 0.0717], ["N", 0.6667, 0.8333, 0.0717], ["N", 0.5, 0.0, 0.0717], ["N", 0.6667, 0.3333, 0.0717], ["N", 0.8333, 0.6667, 0.0717], ["N", 0.8333, 0.1667, 0.0717], ["Ga", 0.0, 0.5, 0.1151], ["Ga", 0.1667, 0.8333, 0.1151], ["Ga", 0.0, 0.0, 0.1151], ["Ga", 0.1667, 0.3333, 0.1151], ["Ga", 0.3333, 0.6667, 0.1151], ["Ga", 0.3333, 0.1667, 0.1151], ["Ga", 0.5, 0.5, 0.1151], ["Ga", 0.6667, 0.8333, 0.1151], ["Ga", 0.5, 0.0, 0.1151], ["Ga", 0.6667, 0.3333, 0.1151], ["Ga", 0.8333, 0.6667, 0.1151], ["Ga", 0.8333, 0.1667, 0.1151], ["N", 0.1667, 0.6667, 0.1293], ["N", 0.3333, 1.0, 0.1293], ["N", 0.1667, 0.1667, 0.1293], ["N", 0.3333, 0.5, 0.1293], ["N", 0.5, 0.8333, 0.1293], ["N", 0.5, 0.3333, 0.1293], ["N", 0.6667, 0.6667, 0.1293], ["N", 0.8333, 1.0, 0.1293], ["N", 0.6667, 0.1667, 0.1293], ["N", 0.8333, 0.5, 0.1293], ["N", 0.0, 0.8333, 0.1293], ["N", 1.0, 0.3333, 0.1293], ["Ga", 0.1667, 0.6667, 0.1726], ["Ga", 0.3333, 1.0, 0.1726], ["Ga", 0.1667, 0.1667, 0.1726], ["Ga", 0.3333, 0.5, 0.1726], ["Ga", 0.5, 0.8333, 0.1726], ["Ga", 0.5, 0.3333, 0.1726], ["Ga", 0.6667, 0.6667, 0.1726], ["Ga", 0.8333, 1.0, 0.1726], ["Ga", 0.6667, 0.1667, 0.1726], ["Ga", 0.8333, 0.5, 0.1726], ["Ga", 0.0, 0.8333, 0.1726], ["Ga", 1.0, 0.3333, 0.1726], ["N", 0.0, 0.5, 0.1868], ["N", 0.1667, 0.8333, 0.1868], ["N", 0.0, 0.0, 0.1868], ["N", 0.1667, 0.3333, 0.1868], ["N", 0.3333, 0.6667, 0.1868], ["N", 0.3333, 0.1667, 0.1868], ["N", 0.5, 0.5, 0.1868], ["N", 0.6667, 0.8333, 0.1868], ["N", 0.5, 0.0, 0.1868], ["N", 0.6667, 0.3333, 0.1868], ["N", 0.8333, 0.6667, 0.1868], ["N", 0.8333, 0.1667, 0.1868], ["Ga", 0.0, 0.5, 0.2302], ["Ga", 0.1667, 0.8333, 0.2302], ["Ga", 0.0, 0.0, 0.2302], ["Ga", 0.1667, 0.3333, 0.2302], ["Ga", 0.3333, 0.6667, 0.2302], ["Ga", 0.3333, 0.1667, 0.2302], ["Ga", 0.5, 0.5, 0.2302], ["Ga", 0.6667, 0.8333, 0.2302], ["Ga", 0.5, 0.0, 0.2302], ["Ga", 0.6667, 0.3333, 0.2302], ["Ga", 0.8333, 0.6667, 0.2302], ["Ga", 0.8333, 0.1667, 0.2302], ["N", 0.1667, 0.6667, 0.2444], ["N", 0.3333, 1.0, 0.2444], ["N", 0.1667, 0.1667, 0.2444], ["N", 0.3333, 0.5, 0.2444], ["N", 0.5, 0.8333, 0.2444], ["N", 0.5, 0.3333, 0.2444], ["N", 0.6667, 0.6667, 0.2444], ["N", 0.8333, 1.0, 0.2444], ["N", 0.6667, 0.1667, 0.2444], ["N", 0.8333, 0.5, 0.2444], ["N", 0.0, 0.8333, 0.2444], ["N", 1.0, 0.3333, 0.2444], ["H", 0.3333, 1.0, 0.267], ["H", 0.1667, 0.1667, 0.267], ["H", 0.3333, 0.5, 0.267], ["H", 0.5, 0.8333, 0.267], ["H", 0.6667, 0.6667, 0.267], ["H", 0.6667, 0.1667, 0.267], ["H", 0.8333, 0.5, 0.267], ["H", 0.0, 0.8333, 0.267], ["H", 1.0, 0.3333, 0.267], ["O", 0.5115, 0.8524, 0.7233], ["O", 0.906, 0.1376, 0.8312], ["Lu", 0.3332, 0.2214, 0.8066], ["O", 0.1804, 0.8535, 0.9566], ["O", 0.5206, 0.2131, 0.7868], ["Lu", 0.3346, 0.3204, 0.94], ["O", 0.3298, 0.1446, 0.9598], ["Lu", 0.437, 0.1483, 0.8716], ["O", 0.8041, 0.4558, 0.9096], ["O", 0.5812, 0.1189, 0.9053], ["O", 0.1498, 0.0367, 0.7851], ["O", 0.6395, 0.6045, 0.7299], ["O", 0.314, 0.7596, 0.8255], ["O", 0.8458, 0.5526, 0.7148], ["Lu", 0.8374, 0.0336, 0.6819], ["O", 0.9712, 0.4577, 0.9601], ["O", 0.493, 0.9623, 0.6631], ["O", 0.8488, 0.6967, 0.6619], ["O", 0.0125, 0.0351, 0.6629], ["O", 0.3781, 0.3545, 0.7678], ["Lu", 0.5672, 0.3719, 0.7532], ["O", 0.3773, 0.2591, 0.8995], ["Lu", 0.0209, 0.6551, 0.9417], ["O", 0.6948, 0.2643, 0.7324], ["O", 0.6083, 0.1456, 0.8471], ["Lu", 0.3437, 0.9966, 0.6829], ["Lu", 0.9772, 0.1487, 0.8739], ["O", 0.9576, 0.737, 0.906], ["Lu", 0.2127, 0.934, 0.7509], ["Lu", 0.2199, 0.3763, 0.7476], ["O", 0.3112, 0.032, 0.8327], ["Lu", 0.3985, 0.0174, 0.9388], ["O", 0.9518, 0.274, 0.9059], ["O", 0.6463, 0.3361, 0.9584], ["O", 0.5066, 0.5649, 0.6627], ["Lu", 0.0807, 0.9214, 0.8335], ["O", 0.2105, 0.2921, 0.8388], ["Lu", 0.0232, 0.7237, 0.6898], ["O", 0.0592, 0.0142, 0.8755], ["O", 0.5982, 0.9119, 0.8402], ["O", 0.7686, 0.9863, 0.8912], ["Lu", 0.629, 0.7598, 0.8675], ["Lu", 0.4714, 0.9827, 0.8129], ["O", 0.7865, 0.7994, 0.8348], ["O", 0.4806, 0.8151, 0.8935], ["Lu", 0.4674, 0.6696, 0.9318], ["Lu", 0.8185, 0.3602, 0.6924], ["O", 0.7064, 0.5181, 0.7855], ["Lu", 0.7686, 0.2747, 0.932], ["Ga", 0.7859, 0.6485, 0.8177], ["O", 0.1734, 0.3301, 0.6606], ["O", 0.4614, 0.6015, 0.8411], ["Lu", 0.9954, 0.0356, 0.7505], ["Lu", 0.759, 0.9595, 0.8084], ["Lu", 0.3877, 0.418, 0.8685], ["Lu", 0.6711, 0.5559, 0.685], ["O", 0.6519, 0.8038, 0.9581], ["Lu", 0.6459, 0.7887, 0.7459], ["Lu", 0.093, 0.9407, 0.9164], ["Lu", 0.4755, 0.75, 0.6809], ["Lu", 0.8066, 0.9888, 0.9396], ["Lu", 0.9458, 0.564, 0.8753], ["O", 0.7879, 0.5235, 0.8437], ["Lu", 0.3009, 0.7118, 0.7483], ["O", 0.9645, 0.7424, 0.8017], ["O", 0.0333, 0.2308, 0.7725], ["Lu", 0.2702, 0.7626, 0.8749], ["O", 0.8318, 0.2031, 0.6633], ["O", 0.2881, 0.9473, 0.8965], ["O", 0.8121, 0.0165, 0.7276], ["O", 0.6651, 0.3733, 0.6648], ["O", 0.3068, 0.5602, 0.7186], ["O", 0.2945, 0.6287, 0.9583], ["Ga", 0.3865, 0.6494, 0.8107], ["O", 0.236, 0.8092, 0.7121], ["O", 0.2902, 0.6502, 0.6582], ["O", 0.6804, 0.8547, 0.6624], ["O", 0.6799, 0.0695, 0.7812], ["O", 0.997, 0.3719, 0.7202], ["O", 0.375, 0.913, 0.7709], ["O", 0.3045, 0.464, 0.9085], ["O", 0.3916, 0.0949, 0.726], ["O", 0.1005, 0.6962, 0.762], ["O", 0.1277, 0.614, 0.9053], ["O", 0.5082, 0.7492, 0.7811], ["Lu", 0.6876, 0.3342, 0.8192], ["O", 0.5002, 0.5037, 0.9586], ["Lu", 0.8853, 0.6775, 0.7554], ["Lu", 0.5468, 0.049, 0.7432], ["O", 0.226, 0.5295, 0.7867], ["O", 0.8245, 0.158, 0.9613], ["O", 0.4894, 0.3243, 0.8414], ["O", 0.0107, 0.8621, 0.7277], ["O", 0.0613, 0.4898, 0.8457], ["Lu", 0.8646, 0.2655, 0.7583], ["Ga", 0.1785, 0.1819, 0.6787], ["Ga", 0.6178, 0.0123, 0.8776], ["O", 0.16, 0.3095, 0.9604], ["O", 0.1615, 0.8642, 0.6587], ["O", 0.898, 0.3942, 0.7951], ["O", 0.0923, 0.7522, 0.8506], ["O", 0.8227, 0.8595, 0.7735], ["O", 0.151, 0.194, 0.7184], ["Lu", 0.0658, 0.3415, 0.8163], ["O", 0.591, 0.6067, 0.8998], ["Lu", 0.6888, 0.5324, 0.9324], ["O", 0.9888, 0.9891, 0.9531], ["Lu", 0.1499, 0.478, 0.6847], ["Lu", 0.083, 0.6316, 0.8093], ["Lu", 0.1206, 0.4367, 0.9309], ["O", 0.8451, 0.657, 0.9616], ["O", 0.3237, 0.1681, 0.663], ["O", 0.5272, 0.977, 0.9622], ["O", 0.9973, 0.5239, 0.6647]]}, "structure_after_r2scan": {"lattice_angstrom": [[9.567, 5.524, 0.0], [-9.567, 5.524, 0.0], [0.0, 0.0, 45.13]], "sites_fractional": [["Ga", 0.0029, 0.5123, 0.6227], ["Ga", 0.1704, 0.8437, 0.6194], ["Ga", 0.0056, 0.0078, 0.6217], ["Ga", 0.1707, 0.3377, 0.6195], ["Ga", 0.3288, 0.6697, 0.6185], ["Ga", 0.3385, 0.1736, 0.6213], ["Ga", 0.5004, 0.5135, 0.6232], ["Ga", 0.6739, 0.8393, 0.6213], ["Ga", 0.5068, 0.0001, 0.6225], ["Ga", 0.6669, 0.3445, 0.6241], ["Ga", 0.8406, 0.678, 0.6215], ["Ga", 0.836, 0.1818, 0.6224], ["N", 0.1645, 0.6742, 0.606], ["N", 0.3434, 0.0088, 0.6074], ["N", 0.1711, 0.171, 0.6068], ["N", 0.3345, 0.5048, 0.6062], ["N", 0.5041, 0.8344, 0.6071], ["N", 0.502, 0.3446, 0.6088], ["N", 0.672, 0.6734, 0.6073], ["N", 0.8384, 0.0122, 0.6086], ["N", 0.6667, 0.1755, 0.6088], ["N", 0.8352, 0.5066, 0.6081], ["N", 0.0028, 0.8433, 0.6064], ["N", 0.0046, 0.3445, 0.6081], ["Ga", 0.1654, 0.6669, 0.5635], ["Ga", 0.3353, 0.0015, 0.5643], ["Ga", 0.1672, 0.1666, 0.5638], ["Ga", 0.3344, 0.5004, 0.5636], ["Ga", 0.501, 0.8338, 0.564], ["Ga", 0.5008, 0.3354, 0.5651], ["Ga", 0.6672, 0.6672, 0.5644], ["Ga", 0.8342, 0.0018, 0.5647], ["Ga", 0.6663, 0.1682, 0.565], ["Ga", 0.8335, 0.5006, 0.5648], ["Ga", 0.9997, 0.8343, 0.5637], ["Ga", 0.0003, 0.3351, 0.5645], ["N", 0.0, 0.5, 0.55], ["N", 0.1667, 0.8333, 0.55], ["N", 0.0, 0.0, 0.55], ["N", 0.1667, 0.3333, 0.55], ["N", 0.3333, 0.6667, 0.55], ["N", 0.3333, 0.1667, 0.55], ["N", 0.5, 0.5, 0.55], ["N", 0.6667, 0.8333, 0.55], ["N", 0.5, 0.0, 0.55], ["N", 0.6667, 0.3333, 0.55], ["N", 0.8333, 0.6667, 0.55], ["N", 0.8333, 0.1667, 0.55], ["Ga", 0.0, 0.5, 0.5066], ["Ga", 0.1667, 0.8333, 0.5066], ["Ga", 0.0, 0.0, 0.5066], ["Ga", 0.1667, 0.3333, 0.5066], ["Ga", 0.3333, 0.6667, 0.5066], ["Ga", 0.3333, 0.1667, 0.5066], ["Ga", 0.5, 0.5, 0.5066], ["Ga", 0.6667, 0.8333, 0.5066], ["Ga", 0.5, 0.0, 0.5066], ["Ga", 0.6667, 0.3333, 0.5066], ["Ga", 0.8333, 0.6667, 0.5066], ["Ga", 0.8333, 0.1667, 0.5066], ["N", 0.1667, 0.6667, 0.4924], ["N", 0.3333, 1.0, 0.4924], ["N", 0.1667, 0.1667, 0.4924], ["N", 0.3333, 0.5, 0.4924], ["N", 0.5, 0.8333, 0.4924], ["N", 0.5, 0.3333, 0.4924], ["N", 0.6667, 0.6667, 0.4924], ["N", 0.8333, 1.0, 0.4924], ["N", 0.6667, 0.1667, 0.4924], ["N", 0.8333, 0.5, 0.4924], ["N", 0.0, 0.8333, 0.4924], ["N", 1.0, 0.3333, 0.4924], ["Ga", 0.1667, 0.6667, 0.4491], ["Ga", 0.3333, 1.0, 0.4491], ["Ga", 0.1667, 0.1667, 0.4491], ["Ga", 0.3333, 0.5, 0.4491], ["Ga", 0.5, 0.8333, 0.4491], ["Ga", 0.5, 0.3333, 0.4491], ["Ga", 0.6667, 0.6667, 0.4491], ["Ga", 0.8333, 1.0, 0.4491], ["Ga", 0.6667, 0.1667, 0.4491], ["Ga", 0.8333, 0.5, 0.4491], ["Ga", 0.0, 0.8333, 0.4491], ["Ga", 1.0, 0.3333, 0.4491], ["N", 0.0, 0.5, 0.4349], ["N", 0.1667, 0.8333, 0.4349], ["N", 0.0, 0.0, 0.4349], ["N", 0.1667, 0.3333, 0.4349], ["N", 0.3333, 0.6667, 0.4349], ["N", 0.3333, 0.1667, 0.4349], ["N", 0.5, 0.5, 0.4349], ["N", 0.6667, 0.8333, 0.4349], ["N", 0.5, 0.0, 0.4349], ["N", 0.6667, 0.3333, 0.4349], ["N", 0.8333, 0.6667, 0.4349], ["N", 0.8333, 0.1667, 0.4349], ["Ga", 0.0, 0.5, 0.3915], ["Ga", 0.1667, 0.8333, 0.3915], ["Ga", 0.0, 0.0, 0.3915], ["Ga", 0.1667, 0.3333, 0.3915], ["Ga", 0.3333, 0.6667, 0.3915], ["Ga", 0.3333, 0.1667, 0.3915], ["Ga", 0.5, 0.5, 0.3915], ["Ga", 0.6667, 0.8333, 0.3915], ["Ga", 0.5, 0.0, 0.3915], ["Ga", 0.6667, 0.3333, 0.3915], ["Ga", 0.8333, 0.6667, 0.3915], ["Ga", 0.8333, 0.1667, 0.3915], ["N", 0.1667, 0.6667, 0.3773], ["N", 0.3333, 1.0, 0.3773], ["N", 0.1667, 0.1667, 0.3773], ["N", 0.3333, 0.5, 0.3773], ["N", 0.5, 0.8333, 0.3773], ["N", 0.5, 0.3333, 0.3773], ["N", 0.6667, 0.6667, 0.3773], ["N", 0.8333, 1.0, 0.3773], ["N", 0.6667, 0.1667, 0.3773], ["N", 0.8333, 0.5, 0.3773], ["N", 0.0, 0.8333, 0.3773], ["N", 1.0, 0.3333, 0.3773], ["H", 0.3333, 1.0, 0.3547], ["H", 0.1667, 0.1667, 0.3547], ["H", 0.3333, 0.5, 0.3547], ["H", 0.5, 0.8333, 0.3547], ["H", 0.6667, 0.6667, 0.3547], ["H", 0.6667, 0.1667, 0.3547], ["H", 0.8333, 0.5, 0.3547], ["H", 0.0, 0.8333, 0.3547], ["H", 1.0, 0.3333, 0.3547], ["Ga", 0.995, 0.4876, 0.001], ["Ga", 0.1668, 0.8313, 0.9993], ["Ga", 0.001, 0.9939, 0.9975], ["Ga", 0.1637, 0.3254, 0.0013], ["Ga", 0.3274, 0.6573, 0.9988], ["Ga", 0.3281, 0.1555, 0.0], ["Ga", 0.4973, 0.4972, 0.0002], ["Ga", 0.666, 0.8281, 0.0004], ["Ga", 0.4988, 0.986, 0.0012], ["Ga", 0.6604, 0.3245, 0.9989], ["Ga", 0.8283, 0.6583, 0.0004], ["Ga", 0.8291, 0.1607, 0.0024], ["N", 0.1622, 0.6606, 0.0132], ["N", 0.3332, 0.9937, 0.0146], ["N", 0.1639, 0.1575, 0.0141], ["N", 0.3305, 0.4939, 0.0146], ["N", 0.4966, 0.8196, 0.0149], ["N", 0.4951, 0.3276, 0.0131], ["N", 0.664, 0.6611, 0.0143], ["N", 0.8344, 0.9939, 0.0138], ["N", 0.6616, 0.1604, 0.0149], ["N", 0.8282, 0.4899, 0.0141], ["N", 0.9968, 0.8275, 0.0135], ["N", 0.998, 0.3257, 0.0154], ["Ga", 0.1666, 0.6664, 0.0569], ["Ga", 0.3333, 0.9994, 0.0575], ["Ga", 0.166, 0.1651, 0.0573], ["Ga", 0.3333, 0.4998, 0.0574], ["Ga", 0.4994, 0.8311, 0.0576], ["Ga", 0.4994, 0.3326, 0.0569], ["Ga", 0.6664, 0.6661, 0.0575], ["Ga", 0.8341, 0.9989, 0.0573], ["Ga", 0.6658, 0.1664, 0.0577], ["Ga", 0.8325, 0.4985, 0.0573], ["Ga", 0.9997, 0.8332, 0.0569], ["Ga", 0.0002, 0.3328, 0.0581], ["N", 0.0, 0.5, 0.0717], ["N", 0.1667, 0.8333, 0.0717], ["N", 0.0, 0.0, 0.0717], ["N", 0.1667, 0.3333, 0.0717], ["N", 0.3333, 0.6667, 0.0717], ["N", 0.3333, 0.1667, 0.0717], ["N", 0.5, 0.5, 0.0717], ["N", 0.6667, 0.8333, 0.0717], ["N", 0.5, 0.0, 0.0717], ["N", 0.6667, 0.3333, 0.0717], ["N", 0.8333, 0.6667, 0.0717], ["N", 0.8333, 0.1667, 0.0717], ["Ga", 0.0, 0.5, 0.1151], ["Ga", 0.1667, 0.8333, 0.1151], ["Ga", 0.0, 0.0, 0.1151], ["Ga", 0.1667, 0.3333, 0.1151], ["Ga", 0.3333, 0.6667, 0.1151], ["Ga", 0.3333, 0.1667, 0.1151], ["Ga", 0.5, 0.5, 0.1151], ["Ga", 0.6667, 0.8333, 0.1151], ["Ga", 0.5, 0.0, 0.1151], ["Ga", 0.6667, 0.3333, 0.1151], ["Ga", 0.8333, 0.6667, 0.1151], ["Ga", 0.8333, 0.1667, 0.1151], ["N", 0.1667, 0.6667, 0.1293], ["N", 0.3333, 1.0, 0.1293], ["N", 0.1667, 0.1667, 0.1293], ["N", 0.3333, 0.5, 0.1293], ["N", 0.5, 0.8333, 0.1293], ["N", 0.5, 0.3333, 0.1293], ["N", 0.6667, 0.6667, 0.1293], ["N", 0.8333, 1.0, 0.1293], ["N", 0.6667, 0.1667, 0.1293], ["N", 0.8333, 0.5, 0.1293], ["N", 0.0, 0.8333, 0.1293], ["N", 1.0, 0.3333, 0.1293], ["Ga", 0.1667, 0.6667, 0.1726], ["Ga", 0.3333, 1.0, 0.1726], ["Ga", 0.1667, 0.1667, 0.1726], ["Ga", 0.3333, 0.5, 0.1726], ["Ga", 0.5, 0.8333, 0.1726], ["Ga", 0.5, 0.3333, 0.1726], ["Ga", 0.6667, 0.6667, 0.1726], ["Ga", 0.8333, 1.0, 0.1726], ["Ga", 0.6667, 0.1667, 0.1726], ["Ga", 0.8333, 0.5, 0.1726], ["Ga", 0.0, 0.8333, 0.1726], ["Ga", 1.0, 0.3333, 0.1726], ["N", 0.0, 0.5, 0.1868], ["N", 0.1667, 0.8333, 0.1868], ["N", 0.0, 0.0, 0.1868], ["N", 0.1667, 0.3333, 0.1868], ["N", 0.3333, 0.6667, 0.1868], ["N", 0.3333, 0.1667, 0.1868], ["N", 0.5, 0.5, 0.1868], ["N", 0.6667, 0.8333, 0.1868], ["N", 0.5, 0.0, 0.1868], ["N", 0.6667, 0.3333, 0.1868], ["N", 0.8333, 0.6667, 0.1868], ["N", 0.8333, 0.1667, 0.1868], ["Ga", 0.0, 0.5, 0.2302], ["Ga", 0.1667, 0.8333, 0.2302], ["Ga", 0.0, 0.0, 0.2302], ["Ga", 0.1667, 0.3333, 0.2302], ["Ga", 0.3333, 0.6667, 0.2302], ["Ga", 0.3333, 0.1667, 0.2302], ["Ga", 0.5, 0.5, 0.2302], ["Ga", 0.6667, 0.8333, 0.2302], ["Ga", 0.5, 0.0, 0.2302], ["Ga", 0.6667, 0.3333, 0.2302], ["Ga", 0.8333, 0.6667, 0.2302], ["Ga", 0.8333, 0.1667, 0.2302], ["N", 0.1667, 0.6667, 0.2444], ["N", 0.3333, 1.0, 0.2444], ["N", 0.1667, 0.1667, 0.2444], ["N", 0.3333, 0.5, 0.2444], ["N", 0.5, 0.8333, 0.2444], ["N", 0.5, 0.3333, 0.2444], ["N", 0.6667, 0.6667, 0.2444], ["N", 0.8333, 1.0, 0.2444], ["N", 0.6667, 0.1667, 0.2444], ["N", 0.8333, 0.5, 0.2444], ["N", 0.0, 0.8333, 0.2444], ["N", 1.0, 0.3333, 0.2444], ["H", 0.3333, 1.0, 0.267], ["H", 0.1667, 0.1667, 0.267], ["H", 0.3333, 0.5, 0.267], ["H", 0.5, 0.8333, 0.267], ["H", 0.6667, 0.6667, 0.267], ["H", 0.6667, 0.1667, 0.267], ["H", 0.8333, 0.5, 0.267], ["H", 0.0, 0.8333, 0.267], ["H", 1.0, 0.3333, 0.267], ["O", 0.5308, 0.854, 0.724], ["O", 0.9448, 0.1505, 0.8329], ["Lu", 0.3602, 0.2306, 0.8065], ["O", 0.1575, 0.8382, 0.9587], ["O", 0.5491, 0.2266, 0.7873], ["Lu", 0.3345, 0.3201, 0.9385], ["O", 0.3176, 0.1376, 0.958], ["Lu", 0.4773, 0.1717, 0.8717], ["O", 0.8305, 0.4775, 0.9101], ["O", 0.6323, 0.1422, 0.9043], ["O", 0.1746, 0.0459, 0.7858], ["O", 0.6413, 0.6034, 0.7297], ["O", 0.346, 0.7725, 0.8284], ["O", 0.856, 0.5586, 0.716], ["Lu", 0.8417, 0.0348, 0.6828], ["O", 0.9865, 0.4629, 0.9597], ["O", 0.5024, 0.9639, 0.6629], ["O", 0.8587, 0.7, 0.6621], ["O", 0.0166, 0.038, 0.6632], ["O", 0.4031, 0.3596, 0.7675], ["Lu", 0.5973, 0.3867, 0.7532], ["O", 0.4765, 0.3141, 0.9047], ["Lu", 0.0014, 0.6521, 0.9406], ["O", 0.7117, 0.2703, 0.7328], ["O", 0.6407, 0.1633, 0.8464], ["Lu", 0.3542, 0.9971, 0.6833], ["Lu", 0.0418, 0.1917, 0.8752], ["O", 0.992, 0.7654, 0.9042], ["Lu", 0.237, 0.9434, 0.7519], ["Lu", 0.2476, 0.382, 0.7473], ["O", 0.3418, 0.0453, 0.8343], ["Lu", 0.471, 0.0919, 0.9386], ["O", 0.9692, 0.278, 0.9089], ["O", 0.6381, 0.3045, 0.9572], ["O", 0.5125, 0.5641, 0.6628], ["Lu", 0.1087, 0.9376, 0.8367], ["O", 0.2426, 0.3124, 0.8373], ["Lu", 0.035, 0.7276, 0.6902], ["O", 0.1144, 0.0511, 0.8797], ["O", 0.6293, 0.9274, 0.8406], ["O", 0.8098, 0.0037, 0.8892], ["Lu", 0.6613, 0.779, 0.8689], ["Lu", 0.4994, 0.9945, 0.8132], ["O", 0.8237, 0.819, 0.8368], ["O", 0.5139, 0.8352, 0.8944], ["Lu", 0.5011, 0.7093, 0.9342], ["Lu", 0.8292, 0.3652, 0.6925], ["O", 0.7335, 0.5333, 0.786], ["Lu", 0.8098, 0.2965, 0.9316], ["Ga", 0.8118, 0.664, 0.8185], ["O", 0.1801, 0.3311, 0.6606], ["O", 0.4976, 0.6182, 0.8417], ["Lu", 0.0165, 0.0414, 0.7507], ["Lu", 0.7912, 0.9745, 0.8094], ["Lu", 0.4222, 0.4347, 0.8677], ["Lu", 0.6802, 0.5601, 0.6851], ["O", 0.6779, 0.8316, 0.9587], ["Lu", 0.6691, 0.7941, 0.747], ["Lu", 0.1324, 0.9588, 0.9217], ["Lu", 0.4837, 0.7469, 0.6818], ["Lu", 0.8386, 0.0103, 0.9375], ["Lu", 0.9718, 0.5832, 0.8746], ["O", 0.8048, 0.535, 0.8448], ["Lu", 0.3165, 0.7159, 0.7478], ["O", 0.9933, 0.7529, 0.8042], ["O", 0.0583, 0.2415, 0.7717], ["Lu", 0.3033, 0.7963, 0.8791], ["O", 0.8367, 0.2039, 0.6636], ["O", 0.3329, 0.9853, 0.9006], ["O", 0.8303, 0.0251, 0.7291], ["O", 0.6738, 0.3777, 0.6649], ["O", 0.3204, 0.5626, 0.7182], ["O", 0.316, 0.628, 0.9582], ["Ga", 0.4196, 0.6667, 0.8119], ["O", 0.2508, 0.8083, 0.7119], ["O", 0.2998, 0.6551, 0.6584], ["O", 0.6881, 0.854, 0.6627], ["O", 0.7052, 0.0812, 0.7821], ["O", 0.007, 0.3756, 0.719], ["O", 0.3977, 0.9179, 0.7715], ["O", 0.2694, 0.3987, 0.9017], ["O", 0.411, 0.0949, 0.7262], ["O", 0.1241, 0.7052, 0.7633], ["O", 0.1527, 0.6318, 0.9054], ["O", 0.549, 0.7702, 0.784], ["Lu", 0.7227, 0.3506, 0.8179], ["O", 0.4972, 0.5033, 0.958], ["Lu", 0.9179, 0.6875, 0.7578], ["Lu", 0.5694, 0.0531, 0.7435], ["O", 0.2585, 0.5476, 0.7875], ["O", 0.8159, 0.1523, 0.9621], ["O", 0.5128, 0.3356, 0.8415], ["O", 0.0339, 0.8689, 0.7287], ["O", 0.0677, 0.4926, 0.8445], ["Lu", 0.8838, 0.2687, 0.7575], ["Ga", 0.1857, 0.1825, 0.6784], ["Ga", 0.6655, 0.0386, 0.876], ["O", 0.1701, 0.3218, 0.9611], ["O", 0.1701, 0.8676, 0.6589], ["O", 0.9205, 0.4012, 0.7935], ["O", 0.1272, 0.7706, 0.8521], ["O", 0.8485, 0.864, 0.7743], ["O", 0.171, 0.1991, 0.7183], ["Lu", 0.0898, 0.3535, 0.8149], ["O", 0.5881, 0.6183, 0.9016], ["Lu", 0.6633, 0.5003, 0.9284], ["O", 0.0039, 0.9968, 0.9553], ["Lu", 0.1595, 0.4806, 0.6847], ["Lu", 0.1219, 0.6524, 0.811], ["Lu", 0.1477, 0.4582, 0.9301], ["O", 0.8163, 0.6314, 0.9603], ["O", 0.3297, 0.1663, 0.6629], ["O", 0.4927, 0.9522, 0.9619], ["O", 0.0063, 0.5281, 0.6648]]}, "definitions": "The barrier for holes is the channel's valence edge less the insulator's, and that for electrons is the insulator's conduction edge less the channel's. By our own rule, the glass's valence edge passes over one filled level for every 20 anions, which in oxides usually puts it 0.2 to 0.7 eV under the highest, and with nitrogen can put it further. Its conduction edge passes over up to as many empty levels that are spread over fewer than ten atoms.", "run_times": ["r²SCAN and HSE06 on the channel's crystal (4 atoms): 11 s on 16 vCPUs (Intel Xeon).", "melt, quench and vibrations of the glass with PET-MAD, 6 runs (100 atoms): 2,247 to 3,230 s each on 4 vCPUs (AMD EPYC).", "r²SCAN relaxation of the glass in the DFT code, 6 runs (100 atoms): 243 to 832 s each on 16 vCPUs (AMD EPYC, Intel Xeon).", "levels of the glass in the DFT code, once with HSE06 and twice with dielectric-dependent PBE0, 6 runs (100 atoms): 797 to 1,416 s each on 16 vCPUs (Intel Xeon).", "melt and quench of the insulator on the channel with PET-MAD, 10 runs (282 atoms): 1,160 to 3,391 s each on 16 vCPUs (AMD EPYC).", "r²SCAN relaxation of the stack in the DFT code, 10 runs (372 atoms): 436 to 831 s each on 16 vCPUs (Intel Xeon)."]}